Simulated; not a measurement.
{"property": "hyperfine couplings of a paramagnetic defect, as ESR and ENDOR would see them", "host": "rock-salt MgO", "formula": "MgO", "defect": "Pd on a site of Mg", "symbol": "Pd_Mg", "charge": -1, "spin_S": "1/2", "method": "Every coupling is calculated by DFT, and not measured, in the plane-wave PAW program VASP 6.6.1 (a patched build), with the tensors as in Szász, Hornos, Marsman and Gali (Phys. Rev. B 88, 075202). Each is under its method's name: the screened hybrid HSE06; DD-PBE0, an unscreened hybrid with a share of 1/ε∞ = 0.333 of exact exchange (with ε∞ from r²SCAN in our DFT code); the meta-GGA r²SCAN; or the GGA PBEsol. With less exact exchange a trapped carrier tends to spread further. The cell has 160 sites, on r²SCAN's lattice from our DFT code, with the Γ point alone, a cutoff of 405 eV and the PAW files Mg_pv, O and Pd_sv_GW. The starting structure and the spin came from an earlier search over sites, shapes and spins, in r²SCAN and HSE06 in our DFT code. HSE06 relaxed it at that spin, aiming at forces under 0.05 eV/Å. Each method was then made self-consistent at that one structure and spin, from HSE06's orbitals. The contact term includes VASP's perturbative term for the core's polarisation at O and Pd, which VASP finds with a GGA's potential in every method. It leaves out the frozen core's polarisation at Mg. No quadrupole coupling is given for Pd, as the field gradient there depends too much on the PAW file or on spin–orbit coupling. The calculation is scalar-relativistic, with no spin–orbit coupling, and so has no g shift and no orbital term. It has no vibrations either. Nuclear spins, moments and abundances are from EasySpin's table, after Stone (IAEA INDC(NDS)-0658 and 0650).", "lab_check": "For transition-metal guests' own nuclei, the method missed its check against 28 measured couplings: HSE06's median error in a coupling's size was 39%, with 8 within 30%. DD-PBE0's was 39%, r²SCAN's 51% and PBEsol's 48%. Even the 16 d³ and d⁵ ions of V to Fe, which have little orbital moment, were all too small in size in HSE06, by 30 to 57%. The 5 d⁷ and d⁸ ions of Co, Ni and Cu, whose orbital term is left out, were all too large, by 15 to 216%. For nuclei other than transition-metal guests' own, the method passed its check against 73 measured couplings of 45 centres: HSE06's median error in a coupling's size was 7%, with 65 within 30%. DD-PBE0's was 7%, r²SCAN's 10% and PBEsol's 19%. HSE06's median error in 16 measured quadrupole couplings' sizes was 8%, and 58 of 71 centres had the point group of their source's model. Signs weren't checked, and many of the measured values were read from abstracts or from others' tables. Another 8 measured centres have no finished calculation.", "known_error": "In tests in HSE06 on a few centres, the largest coupling of the atom with the most spin changed by up to 7% in a cell twice as large (5 centres, in SiC, AlN, Si₃N₄ and HfO₂), by up to 3% with a higher cutoff and finer grids (9 centres), and by under 1% when relaxed further (10). In the first two of those tests, weaker couplings changed by up to 11% and 6%. All of those were at the Γ point. For five more centres in smaller cells of InGaZnO₄, In₂O₃ and ZnO, three of them at a mean-value point, the higher cutoff and finer grids changed none by over 4%. In narrower gaps the spin reaches further, and the errors are larger: for Se⁺ in Si, in PBEsol, 512 sites on a mesh changed the nearest Si's coupling by about 20%, and a weaker one by over a factor of two. Each PAW file was tested on a few small radicals or free ions, against all-electron X2C in PySCF in the same functional, with the coupling's operator by our own code. Each isotope below has VASP's error in a for the worst test with s-like spin, and for the worst with pure p or d spin, whose a comes from polarisation alone, where there was such a test. Those errors are percentages of the all-electron HSE06 value, and a positive one lies on the side away from zero. With p or d spin, much of r²SCAN's and PBEsol's difference from HSE06 in a is this error in the core's treatment, so b and the atoms' spins compare the functionals more fairly. The field gradients weren't tested in that way. Quadrupole couplings of B, Zn, Ga, Ge and In may be somewhat off. Searching 47 defects again, with three times the random moves, found a state that was over 0.1 eV lower at 5 of their 154 stable charges (3%), all in oxides.", "definitions": "Couplings are for H = S·A·I, with the state's whole spin S, and include the sign of the isotope's magnetic moment. The isotropic part a is the contact term. The axial part b is half of the dipolar principal value of largest size, so an axial tensor has a + 2b along its axis and a − b across it. At g = 2, 28.0 MHz splits a line by 1 mT. Vzz is the electric field gradient's principal value of largest size, and η is |Vxx − Vyy|/|Vzz|. In the methods other than HSE06, b and Vzz are from the principal values whose axes lie nearest to HSE06's. An atom's spin is the net spin, in electrons, of all the space that is nearer to it than to any other atom, so a vacancy's is shared among its neighbours. The parts by angular momentum are those within its PAW sphere, which misses much of a diffuse orbital and can take in some of a neighbour's. Places are in Å from the defect's middle. They and the axes are in the Cartesian frame of the primitive cell below. A small v is a vacancy.", "notes": ["Spin lies in the d shell of Pd. Except in high-spin d⁵ and octahedral d³, the missing orbital term can change its couplings by up to a factor of three, or even their sign."], "structure_in_HSE06": {"in_words": "One Pd lies on a 6-fold site of Mg, with 6 O at 2.24 to 2.38 Å.", "atoms_as_element_x_y_z_spin": ["Pd 0.00 0.00 0.00 0.78", "O 0.00 0.00 -2.24 0.06", "O 0.00 0.00 2.24 0.06", "O 2.25 0.00 0.00 0.06", "O -2.25 0.00 0.00 0.06", "O 0.00 -2.38 0.00 -0.01", "O 0.00 2.38 0.00 -0.01"]}, "spin_on_all_atoms_by_element": {"HSE06": {"Mg": 0.0, "O": 0.22, "Pd": 0.78}, "DD-PBE0": {"Mg": 0.0, "O": 0.2, "Pd": 0.8}, "r²SCAN": {"Mg": 0.0, "O": 0.25, "Pd": 0.75}, "PBEsol": {"Mg": 0.01, "O": 0.29, "Pd": 0.7}}, "isotopes": {"¹⁰⁵Pd": {"I": "5/2", "γ/2π_MHz/T": -1.959, "Q_barn": 0.66, "natural_abundance_percent": 22.33, "tests_on_radicals": {"with pure d spin": {"all_electron_a_in_HSE06_MHz": 134, "VASP's_error_percent": {"HSE06": 2, "r²SCAN": 11, "PBEsol": 0}}}}, "¹⁷O": {"I": "5/2", "γ/2π_MHz/T": -5.774, "Q_barn": -0.0256, "natural_abundance_percent": 0.038, "tests_on_radicals": {"with s-like spin": {"all_electron_a_in_HSE06_MHz": -275, "VASP's_error_percent": {"HSE06": 3, "r²SCAN": 15, "PBEsol": 6}}, "with pure p spin": {"all_electron_a_in_HSE06_MHz": -58.8, "VASP's_error_percent": {"HSE06": 5, "r²SCAN": 69, "PBEsol": 19}}, "VASP's_error_in_b_in_HSE06_percent": 2}}, "²⁵Mg": {"I": "5/2", "γ/2π_MHz/T": -2.608, "Q_barn": 0.199, "natural_abundance_percent": 10.0, "tests_on_radicals": {"with s-like spin": {"all_electron_a_in_HSE06_MHz": -177, "VASP's_error_percent": {"HSE06": 0, "r²SCAN": -6, "PBEsol": 0}}, "VASP's_error_in_b_in_HSE06_percent": 1}}}, "about_the_shells": "No symmetry was imposed on the runs. The approximate point group has those of the crystal's operations that keep the nearby atoms within 0.07 Å (0.2 Å in a flexible network, if its bonds match), and the main spins and their couplings within 15%, in HSE06 or on a mesh if one was run. Spins and tensors are averaged over it, since the supercell and its k-point often have less symmetry than the defect. Where they split like nuclei by more than that, the group found is too low. A shell is the nuclei of one element that lie about as far from the defect's middle and whose principal values match within about 5% of the largest, by symmetry or by chance. Its values are their mean, and its place, neighbours and axis are those of one of them. Only the defect's own atoms, those with the most spin and the most strongly coupled are given, and none that lies nearly as close to the defect's image in the next cell. The values are for one frozen structure, whose spin can be gathered on fewer atoms than ESR finds. A real centre that hops or tunnels between like distortions shows their average, and one on another of the host's sites may differ.", "approximate_point_group": "D4h", "shells": [{"nucleus": "¹⁰⁵Pd", "count": 1, "role": "the defect's own and the one with the most spin in HSE06", "place_Å": "0.00 0.00 0.00", "neighbours": "6 O at 2.24 to 2.38 Å", "spin_on_each_atom": {"HSE06": 0.781, "DD-PBE0": 0.8, "r²SCAN": 0.752, "PBEsol": 0.704}, "spin_in_its_sphere_in_HSE06": {"s": -0.001, "p": -0.002, "d": 0.777}, "isotropic_a_MHz": {"HSE06": 121, "DD-PBE0": 136, "r²SCAN": 138, "PBEsol": 70.7}, "core's_part_of_a_in_HSE06_MHz": 27.2, "axial_b_MHz": {"HSE06": 45.5, "DD-PBE0": 46.1, "r²SCAN": 42.5, "PBEsol": 42.6}, "principal_values_in_HSE06_MHz": [212, 75.3, 75.3], "axis_of_b_in_HSE06": "0.00 1.00 0.00"}, {"nucleus": "¹⁷O", "count": 4, "place_Å": "0.00 0.00 -2.24", "from_the_nearest_atom_with_the_most_spin_Å": 2.24, "neighbours": "5 Mg at 1.99 to 2.12 Å and 1 Pd at 2.24 Å", "spin_on_each_atom": {"HSE06": 0.057, "DD-PBE0": 0.053, "r²SCAN": 0.064, "PBEsol": 0.071}, "spin_in_its_sphere_in_HSE06": {"s": 0.005, "p": 0.047}, "isotropic_a_MHz": {"HSE06": -46.0, "DD-PBE0": -46.3, "r²SCAN": -50.6, "PBEsol": -44.8}, "core's_part_of_a_in_HSE06_MHz": 7.48, "axial_b_MHz": {"HSE06": -10.1, "DD-PBE0": -9.62, "r²SCAN": -11.3, "PBEsol": -11.8}, "principal_values_in_HSE06_MHz": [-66.2, -35.8, -35.8], "axis_of_b_in_HSE06": "0.00 0.00 1.00", "quadrupole_coupling_eQVzz/h_MHz": {"HSE06": -1.24, "DD-PBE0": -1.13, "r²SCAN": -1.31, "PBEsol": -1.64}, "η_in_HSE06": 0.07}, {"nucleus": "¹⁷O", "count": 2, "place_Å": "0.00 -2.38 0.00", "from_the_nearest_atom_with_the_most_spin_Å": 2.38, "neighbours": "5 Mg at 1.92 to 2.08 Å and 1 Pd at 2.38 Å", "spin_on_each_atom": {"HSE06": -0.008, "DD-PBE0": -0.008, "r²SCAN": -0.009, "PBEsol": -0.006}, "spin_in_its_sphere_in_HSE06": {"s": -0.001, "p": -0.004}, "isotropic_a_MHz": {"HSE06": 7.68, "DD-PBE0": 7.93, "r²SCAN": 10.3, "PBEsol": 6.47}, "core's_part_of_a_in_HSE06_MHz": -0.65, "axial_b_MHz": {"HSE06": 0.04, "DD-PBE0": 0.06, "r²SCAN": 0.19, "PBEsol": -0.07}, "principal_values_in_HSE06_MHz": [7.76, 7.64, 7.64], "quadrupole_coupling_eQVzz/h_MHz": {"HSE06": 0.72, "DD-PBE0": 0.76, "r²SCAN": 0.78, "PBEsol": 0.56}, "η_in_HSE06": 0.0}, {"nucleus": "²⁵Mg", "count": 4, "place_Å": "0.00 0.00 -4.23", "from_the_nearest_atom_with_the_most_spin_Å": 4.23, "neighbours": "6 O at 1.99 to 2.12 Å", "spin_on_each_atom": {"HSE06": 0.005, "DD-PBE0": 0.004, "r²SCAN": 0.005, "PBEsol": 0.006}, "spin_in_its_sphere_in_HSE06": {"s": 0.001, "p": 0.001, "d": 0.001}, "isotropic_a_MHz": {"HSE06": -3.03, "DD-PBE0": -2.78, "r²SCAN": -3.31, "PBEsol": -4.09}, "axial_b_MHz": {"HSE06": -0.3, "DD-PBE0": -0.28, "r²SCAN": -0.33, "PBEsol": -0.35}, "principal_values_in_HSE06_MHz": [-3.64, -2.73, -2.73], "axis_of_b_in_HSE06": "0.00 0.00 1.00", "quadrupole_coupling_eQVzz/h_MHz": {"HSE06": -5.47, "DD-PBE0": -5.53, "r²SCAN": -5.52, "PBEsol": -4.86}, "η_in_HSE06": 0.08}, {"nucleus": "²⁵Mg", "count": 4, "place_Å": "2.08 0.00 -2.08", "from_the_nearest_atom_with_the_most_spin_Å": 2.95, "neighbours": "6 O at 2.09 to 2.13 Å", "spin_on_each_atom": {"HSE06": -0.002, "DD-PBE0": -0.002, "r²SCAN": -0.002, "PBEsol": -0.002}, "isotropic_a_MHz": {"HSE06": 0.52, "DD-PBE0": 0.51, "r²SCAN": 0.54, "PBEsol": 0.57}, "axial_b_MHz": {"HSE06": -0.14, "DD-PBE0": -0.14, "r²SCAN": -0.14, "PBEsol": -0.14}, "principal_values_in_HSE06_MHz": [0.7, 0.62, 0.24], "axis_of_b_in_HSE06": "0.71 0.00 -0.71", "quadrupole_coupling_eQVzz/h_MHz": {"HSE06": -1.58, "DD-PBE0": -1.61, "r²SCAN": -1.64, "PBEsol": -1.38}, "η_in_HSE06": 0.74}, {"nucleus": "²⁵Mg", "count": 2, "place_Å": "0.00 -4.30 0.00", "from_the_nearest_atom_with_the_most_spin_Å": 4.3, "neighbours": "6 O at 1.92 to 2.13 Å", "spin_on_each_atom": {"HSE06": -0.001, "DD-PBE0": -0.001, "r²SCAN": -0.001, "PBEsol": -0.001}, "isotropic_a_MHz": {"HSE06": 0.48, "DD-PBE0": 0.45, "r²SCAN": 0.67, "PBEsol": 0.56}, "axial_b_MHz": {"HSE06": -0.03, "DD-PBE0": -0.03, "r²SCAN": -0.02, "PBEsol": -0.03}, "principal_values_in_HSE06_MHz": [0.5, 0.5, 0.43], "quadrupole_coupling_eQVzz/h_MHz": {"HSE06": -12.0, "DD-PBE0": -12.0, "r²SCAN": -12.3, "PBEsol": -11.3}, "η_in_HSE06": 0.0}], "agreement_between_methods": {"about": "Each is against HSE06. The overlap is 1 − Σ|s − s′|/Σ(|s| + |s′|) over all atoms, and is 1 where their spins are the same. The counts and the mean are over the shells above that have a principal value of 5 MHz or more in HSE06, and the mean is of the changes' sizes, in the principal value whose axis lies nearest to that of HSE06's largest.", "DD-PBE0": {"overlap_of_the_atoms'_spins": 0.98, "shells_with_the_same_sign_of_a": "3 of 3", "same_strongest_shell": true, "mean_change_in_the_largest_principal_value_percent": 4}, "r²SCAN": {"overlap_of_the_atoms'_spins": 0.97, "shells_with_the_same_sign_of_a": "3 of 3", "same_strongest_shell": true, "mean_change_in_the_largest_principal_value_percent": 18}, "PBEsol": {"overlap_of_the_atoms'_spins": 0.93, "shells_with_the_same_sign_of_a": "3 of 3", "same_strongest_shell": true, "mean_change_in_the_largest_principal_value_percent": 16}}, "host_crystal": {"space_group": "Fm-3m", "primitive_cell_Å": ["2.1019 -2.1019 0.0000", "-2.1019 0.0000 -2.1019", "2.1019 2.1019 0.0000"], "supercell_matrix": [[1, 4, 5], [-1, -2, 3], [3, -2, -1]], "nearest_image_Å": 12.6}, "run_times": ["a rough start in PBEsol or PBEsol+U, an HSE06 relaxation, and the couplings in HSE06 and then in the three other methods, in VASP (160 atoms): 3,948 s on 16 vCPUs (Intel Xeon)."]}